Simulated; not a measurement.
{"material": "amorphous Si₃₄Ge₂₆Te₄₀", "family": "selector and phase-change alloys", "design": {"base": "Ge", "second": "Si", "second_percent": 34, "third": "Te", "third_percent": 40, "fourth": null, "fourth_percent": 0}, "nominal_atomic_percent": {"Ge": 26.0, "Si": 34.0, "Te": 40.0}, "method": "One cell of this glass, which learned potentials quenched from the melt and DFT then relaxed. One cell's values scatter about the glass's. The melts were cooled under a load, which was chosen to bring six trial glasses near their measured densities. So fast a quench leaves more disorder than a real glass has, and the composition may really crystallise or unmix. VASP then calculated the cells in r²SCAN+rVV10 at one k-point, without spin. A learned potential proposes how the ions follow a strain or a field, and directions in which it slides are pinned. That can leave one cell's modulus a fifth too high. The moduli are Voigt's averages, an upper bound. Neighbours are counted within 0.4 Å of the sum of their covalent radii but not across four-membered rings, and their means are over the atoms. The mean bond length averages each kind of bond's median. The formation energy is from the elements' crystals and molecules, with no correction. The electrons' responses are plain r²SCAN's. The spectrum is of independent electrons on a finer mesh, with the empty bands raised by HSE06's shift. Tauc's line is fitted where α is 100,000 to 400,000 per cm. The index is at 1550 nm, from that spectrum alone. The index leaves out the defects' absorption, below the Tauc gap or under 0.25 eV in r²SCAN. A nearly gapless cell's index can be a fifth from the others'.", "check_against_measurements": {"summary": "Against measurements on chalcogenide films and glasses, this method's mean error, and its root-mean-square error in a change, were: density 3% low and 4% (32 cases, and 1 with no value); Young's modulus 14% low and 20% (32 cases); index 7% high and 11% (18 cases); dielectric constant κ 4% high and 24% (8 cases, and 2 with no value); Tauc gap 22% low and 29% (27 cases). Over amorphous materials of all sorts, they were 1% high and 2% for 50 bond lengths, and 1% high and 13% for 53 coordination numbers. Between like materials the Tauc gap did no better than predicting no change. There were too few cases to judge dielectric constant κ. No formation energy or thermal conductivity was compared.", "properties": {"density": {"bar": "met", "least_change_taken_as_resolved": "10%"}, "Young's modulus": {"bar": "missed, with an error in a change of 20%, against a bar of 13% and 44% for predicting no change", "least_change_taken_as_resolved": "22%"}, "refractive index": {"bar": "missed, with an error in a change of 11%, against a bar of 3.5% and 22% for predicting no change", "least_change_taken_as_resolved": "13%"}, "mean bond length": {"bar": "missed, with an error in a change of 2.7% among films, against a bar of 2% and 22% for predicting no change", "least_change_taken_as_resolved": "4%"}, "mean coordination number": {"bar": "missed, with an error in a change of 13% (15% among films), against a bar of 10% and 69% for predicting no change", "least_change_taken_as_resolved": "17%"}}, "failed": {"Tauc gap, between like materials": "an error in a change of 29%, against a bar of 9% and 24% for predicting no change"}}, "atoms_in_the_cell": {"Ge": 26, "Si": 34, "Te": 40}, "density_g_per_cm3": 4.598, "youngs_modulus_gpa": 38.821, "mean_coordination": 3.2, "mean_bond_length_angstrom": 2.523, "formation_energy_ev_per_atom": 0.11, "bulk_modulus_gpa": 26.862, "shear_modulus_gpa": 15.416, "failures": [], "structure_from_the_learned_potential": {"cubic_cell_side_angstrom": 14.201, "positions_angstrom": {"Ge": [[8.149, 0.413, 13.527], [5.361, 0.045, 9.089], [4.087, 7.28, 7.203], [3.259, 4.288, 5.399], [12.374, 0.296, 14.116], [8.476, 9.292, 2.512], [10.48, 7.081, 0.412], [2.791, 8.983, 3.61], [3.668, 4.73, 0.485], [9.026, 11.145, 4.004], [5.538, 3.412, 4.733], [11.889, 5.15, 6.687], [7.679, 2.791, 12.727], [10.864, 12.073, 2.38], [9.412, 3.55, 11.156], [12.993, 2.234, 12.54], [4.271, 11.048, 6.271], [13.02, 1.746, 7.514], [5.089, 13.36, 6.748], [12.374, 8.643, 14.177], [3.985, 6.636, 4.727], [11.601, 5.007, 4.179], [10.862, 10.677, 8.362], [7.525, 3.1, 8.114], [3.571, 9.549, 14.031], [7.177, 14.125, 5.57]], "Si": [[7.827, 4.466, 0.248], [13.328, 13.601, 6.86], [4.191, 1.127, 12.336], [2.422, 10.657, 1.752], [9.154, 13.271, 6.745], [9.593, 14.178, 8.906], [8.719, 5.716, 10.348], [10.992, 3.029, 7.32], [8.09, 6.805, 13.958], [0.313, 11.645, 1.508], [5.675, 2.425, 9.381], [5.861, 4.235, 1.525], [11.527, 4.094, 12.137], [5.209, 6.008, 8.91], [7.454, 7.138, 11.718], [0.057, 5.521, 6.664], [9.56, 2.351, 9.041], [7.509, 12.95, 3.42], [11.561, 4.959, 0.112], [0.768, 3.456, 13.201], [6.766, 8.236, 1.155], [1.048, 13.154, 5.45], [4.235, 4.833, 12.29], [7.449, 5.478, 8.397], [10.7, 7.029, 7.447], [0.223, 4.336, 2.833], [5.73, 11.744, 2.429], [5.523, 2.938, 11.65], [11.66, 13.646, 10.063], [10.543, 9.162, 10.396], [7.3, 2.315, 5.9], [10.638, 6.907, 9.779], [5.124, 6.749, 11.208], [13.928, 4.941, 0.607]], "Te": [[8.083, 9.512, 11.014], [2.575, 1.897, 14.179], [6.075, 10.504, 0.058], [12.713, 5.642, 10.499], [8.36, 10.845, 6.595], [5.387, 9.797, 4.141], [3.648, 8.846, 11.449], [1.623, 10.726, 5.872], [3.214, 13.865, 10.522], [12.769, 2.635, 3.573], [1.905, 4.573, 11.253], [12.805, 9.946, 2.313], [4.258, 7.438, 1.281], [5.615, 13.845, 13.775], [13.509, 1.246, 10.148], [9.934, 3.525, 1.406], [8.924, 0.303, 2.027], [10.615, 13.412, 12.356], [3.025, 0.546, 5.932], [0.479, 7.273, 14.191], [0.201, 12.772, 13.487], [5.636, 1.944, 2.566], [4.887, 9.547, 8.253], [0.93, 3.162, 6.885], [9.456, 10.699, 0.507], [11.33, 13.35, 5.345], [6.504, 5.665, 3.632], [14.197, 6.453, 4.233], [10.188, 7.395, 2.978], [1.488, 7.242, 7.937], [7.597, 13.386, 10.33], [12.025, 8.982, 6.676], [8.312, 7.004, 6.573], [9.666, 2.753, 5.101], [3.501, 12.852, 2.35], [13.359, 12.005, 8.926], [12.443, 9.933, 11.879], [2.444, 3.27, 3.103], [3.891, 3.892, 8.42], [0.141, 13.658, 3.107]]}}, "structure_relaxed_by_dft": {"cubic_cell_side_angstrom": 14.211, "positions_angstrom": {"Ge": [[8.076, 0.282, 13.469], [5.34, 14.192, 9.108], [4.126, 7.25, 7.162], [3.232, 4.357, 5.356], [12.357, 0.109, 14.114], [8.663, 9.406, 2.489], [10.475, 7.085, 0.434], [2.998, 8.799, 3.425], [3.576, 4.711, 0.466], [9.162, 11.301, 3.964], [5.537, 3.524, 4.77], [11.902, 5.179, 6.609], [7.613, 2.727, 12.77], [10.883, 12.355, 2.055], [9.373, 3.518, 11.216], [12.959, 2.164, 12.634], [4.244, 11.097, 6.218], [12.991, 1.783, 7.56], [5.082, 13.384, 6.745], [12.439, 8.58, 14.201], [4.106, 6.638, 4.663], [11.519, 4.933, 4.081], [10.835, 10.709, 8.4], [7.512, 3.068, 8.171], [3.596, 9.727, 13.997], [7.147, 14.192, 5.563]], "Si": [[7.776, 4.464, 0.23], [13.33, 13.683, 6.892], [4.098, 1.121, 12.329], [2.53, 10.762, 1.829], [9.156, 13.36, 6.76], [9.604, 0.019, 8.924], [8.714, 5.691, 10.402], [10.981, 3.101, 7.378], [8.076, 6.821, 14.012], [0.393, 11.654, 1.558], [5.64, 2.359, 9.387], [5.817, 4.295, 1.513], [11.502, 4.048, 12.188], [5.189, 6.003, 8.929], [7.449, 7.122, 11.767], [0.079, 5.501, 6.586], [9.563, 2.368, 9.092], [7.525, 13.006, 3.439], [11.529, 4.949, 0.127], [0.708, 3.429, 13.284], [6.842, 8.291, 1.259], [1.03, 13.211, 5.476], [4.206, 4.772, 12.284], [7.421, 5.448, 8.455], [10.699, 7.013, 7.482], [0.181, 4.209, 2.864], [5.741, 11.798, 2.471], [5.484, 2.889, 11.644], [11.722, 13.715, 10.004], [10.548, 9.135, 10.416], [7.288, 2.379, 5.936], [10.634, 6.872, 9.823], [5.114, 6.724, 11.27], [13.871, 4.881, 0.671]], "Te": [[8.053, 9.474, 10.959], [2.589, 1.959, 0.065], [6.18, 10.595, 0.097], [12.705, 5.634, 10.571], [8.383, 10.929, 6.588], [5.466, 9.854, 4.168], [3.626, 8.768, 11.466], [1.618, 10.813, 5.996], [3.174, 13.808, 10.515], [12.679, 2.514, 3.518], [1.862, 4.404, 11.254], [12.819, 9.99, 2.271], [4.273, 7.546, 1.183], [5.477, 13.853, 13.789], [13.545, 1.301, 10.189], [9.877, 3.508, 1.395], [8.908, 0.331, 2.021], [10.698, 13.337, 12.232], [2.988, 0.566, 6.017], [0.502, 7.185, 0.063], [0.336, 12.804, 13.534], [5.726, 2.015, 2.626], [4.927, 9.556, 8.136], [0.852, 3.097, 6.746], [9.508, 10.78, 0.358], [11.349, 13.296, 5.353], [6.63, 5.746, 3.547], [0.011, 6.401, 4.158], [10.334, 7.479, 3.034], [1.491, 7.237, 7.842], [7.623, 13.353, 10.322], [11.971, 9.005, 6.676], [8.28, 6.998, 6.655], [9.679, 2.686, 5.162], [3.528, 12.954, 2.526], [13.403, 12.058, 8.895], [12.469, 9.856, 11.913], [2.371, 3.08, 3.149], [3.869, 3.896, 8.442], [0.207, 13.717, 3.097]]}}, "run_times": ["melt and quench on a learned NEP in LAMMPS, and an anneal on PET-MAD-S 1.6, 6 runs (100 atoms): 722 to 752 s each on 4 vCPUs (Intel Xeon).", "r²SCAN+rVV10 relaxation in VASP, 6 runs (100 atoms): 310 to 1,253 s each on 16 vCPUs (Intel Xeon).", "r²SCAN response to a field in VASP, with no result, 2 runs: 76 to 103 s each on 16 vCPUs (AMD EPYC, Intel Xeon).", "r²SCAN+rVV10 elastic constants in VASP, 6 runs (100 atoms): 611 to 933 s each on 16 vCPUs (AMD EPYC, Intel Xeon).", "HSE06 levels in VASP, 4 runs (100 atoms): 123 to 185 s each on 16 vCPUs (AMD EPYC, Intel Xeon).", "r²SCAN optical spectrum in VASP, 4 runs (100 atoms): 303 to 829 s each on 16 vCPUs (AMD EPYC, Intel Xeon).", "r²SCAN response to a field in VASP, 2 runs (100 atoms): 1,050 to 1,298 s each on 16 vCPUs (Intel Xeon).", "r²SCAN+rVV10 force constants in VASP, 2 runs (100 atoms): 453 to 473 s each on 16 vCPUs (Intel Xeon)."]}